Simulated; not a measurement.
{"material": "amorphous Zr₀.₉Zn₀.₁O₁.₉ on GaN", "family": "amorphous insulators on GaN and silicon carbide", "design": {"channel": "GaN", "host": "Zr", "guest": "Zn", "share": 0.1, "nitrogen": 0}, "what": "one cell of amorphous Zr₀.₉Zn₀.₁O₁.₉", "formula": "Zn4Zr32O68", "method": "Quenched from the melt with the learned potential PET-MAD, which also gave the vibrations, and relaxed with its cell in r²SCAN (our DFT code). The gap with vibrations is from one snapshot, so its difference from the gap at rest is noisy. A gap is at Γ. It passes over one filled level for every 20 anions, and up to as many empty ones that are spread over fewer than ten atoms. The optical permittivity is from r²SCAN in VASP.", "check_against_measurements": {"summary": "Barriers for holes were compared with 18 photoemission values from three groups, mostly of simple oxides on GaN. A change of insulator within one group's values was 0.63 eV off, against 1.03 eV for predicting no change, but among the metal oxides alone it was hardly better than predicting no change. Barriers for electrons failed the same check (1.6 eV off, no better than no change), and oxynitrides, the interface's own dipole and the other properties are unchecked.", "properties": {"barrier for holes": {"bar": "missed, with an error in a change of 0.63 eV, where 0.5 was allowed and predicting no change gives 1.03", "least_change_taken_as_resolved": "0.65 eV"}}, "failed": {"barrier for electrons": "an error in a change of 1.63 eV, against a bar of 0.50 and 1.60 for predicting no change"}}, "known_limit": "Against 12 measured cases on GaN and SiC, ten of this method's conduction edges were within about 0.8 eV, as often high as low. MgO's was about 3 eV too low, and that of an oxide of Al and Ti 1.5 eV too high. So a change in the barrier for electrons between insulators was no better than predicting none.", "caveats": ["By our own rule, a cell is partly crystallised if its cations' strongest Bragg peak is over half a perfect crystal's. Glassy ones have 0.15 to 0.4 of it, and some lie between.", "The hybrid's gaps of these glasses can miss those of real films by about 2 eV either way. Silica's is 9.9 eV against a measured 8.9 (Afanas'ev and Stesmans, 2000), and MgO's barriers on GaN are 2.3 eV for holes and 0.1 for electrons, against a measured 1.2 and 2.8 (Supardan and colleagues, 2019)."], "quench_ps": 13.8, "partly_crystallised": false, "density_g_cm3": 5.266, "optical_permittivity_zz": 4.442, "gap_ev": {"r2scan": 4.205, "hse06": 5.308, "dielectric_dependent_pbe0": 5.836, "dielectric_dependent_pbe0_with_vibrations": 5.602}, "cations": {"Zn": {"anions_around": 4.25, "median_bond_angstrom": 1.972}, "Zr": {"anions_around": 6.5, "median_bond_angstrom": 2.146}}, "largest_force_left_ev_angstrom": 0.047, "structure_from_learned_potential": {"lattice_angstrom": [[11.016, 0.0, 0.0], [0.0, 11.016, 0.0], [0.0, 0.0, 11.016]], "sites_fractional": [["Zn", 0.6148, 0.8061, 0.5716], ["Zr", 0.852, 0.2212, 0.1724], ["O", 0.4025, 0.8773, 0.4836], ["O", 0.1847, 0.6956, 0.1452], ["O", 0.4376, 0.9456, 0.8143], ["O", 0.739, 0.7994, 0.1901], ["O", 0.5605, 0.3774, 0.0095], ["Zr", 0.326, 0.6017, 0.1512], ["O", 0.845, 0.3313, 0.3188], ["Zr", 0.0626, 0.7755, 0.0318], ["Zn", 0.3884, 0.8662, 0.6646], ["O", 0.6274, 0.6915, 0.8811], ["Zr", 0.8691, 0.6587, 0.5271], ["Zr", 0.5104, 0.8468, 0.9432], ["Zn", 0.2119, 0.78, 0.4847], ["Zr", 0.9241, 0.5084, 0.2531], ["O", 0.1055, 0.5757, 0.8968], ["O", 0.7601, 0.7539, 0.6773], ["O", 0.9742, 0.8866, 0.6905], ["O", 0.8994, 0.8071, 0.9221], ["O", 0.3718, 0.1806, 0.4636], ["Zr", 0.971, 0.973, 0.5081], ["Zr", 0.1378, 0.9804, 0.7661], ["O", 0.6873, 0.905, 0.9395], ["Zr", 0.1755, 0.318, 0.2579], ["O", 0.8047, 0.0559, 0.4795], ["O", 0.3028, 0.2745, 0.9269], ["Zr", 0.9512, 0.2381, 0.7296], ["O", 0.9366, 0.6452, 0.1157], ["O", 0.8071, 0.2844, 0.6111], ["O", 0.496, 0.1507, 0.9794], ["O", 0.8756, 0.4007, 0.1076], ["O", 0.6202, 0.2504, 0.4703], ["O", 0.0218, 0.1041, 0.8595], ["Zr", 0.6621, 0.2817, 0.8856], ["O", 0.2551, 0.1878, 0.1453], ["Zr", 0.461, 0.3273, 0.3962], ["Zr", 0.1157, 0.4962, 0.5024], ["O", 0.1454, 0.9401, 0.4451], ["O", 0.6233, 0.783, 0.3975], ["O", 0.0548, 0.1052, 0.6227], ["O", 0.0764, 0.3302, 0.8514], ["Zr", 0.2076, 0.223, 0.5633], ["Zr", 0.3852, 0.5725, 0.6092], ["O", 0.0862, 0.9349, 0.0989], ["O", 0.2429, 0.37, 0.444], ["O", 0.846, 0.3315, 0.8593], ["Zr", 0.9677, 0.4526, 0.9565], ["O", 0.4704, 0.4394, 0.5357], ["O", 0.7266, 0.1971, 0.0373], ["O", 0.9332, 0.4879, 0.4622], ["O", 0.2821, 0.0616, 0.6646], ["O", 0.8037, 0.613, 0.3414], ["Zr", 0.7969, 0.9123, 0.7819], ["O", 0.6283, 0.4527, 0.8078], ["Zr", 0.2436, 0.4374, 0.8436], ["Zr", 0.4564, 0.8712, 0.3044], ["O", 0.35, 0.405, 0.2373], ["O", 0.2162, 0.8151, 0.6644], ["O", 0.8276, 0.569, 0.9235], ["Zr", 0.5196, 0.5437, 0.9385], ["O", 0.6354, 0.5992, 0.1004], ["O", 0.4169, 0.6959, 0.0082], ["Zr", 0.7608, 0.9212, 0.3291], ["O", 0.5659, 0.1959, 0.749], ["O", 0.022, 0.1691, 0.1452], ["O", 0.0972, 0.486, 0.3003], ["O", 0.5846, 0.9987, 0.3133], ["O", 0.1279, 0.1777, 0.3694], ["Zr", 0.5947, 0.0821, 0.1338], ["Zr", 0.6873, 0.1306, 0.6034], ["Zr", 0.122, 0.0201, 0.2559], ["O", 0.1365, 0.8183, 0.8715], ["O", 0.1146, 0.3757, 0.074], ["O", 0.2967, 0.2951, 0.7097], ["O", 0.3968, 0.5269, 0.7955], ["O", 0.8122, 0.096, 0.7472], ["O", 0.7676, 0.0633, 0.2066], ["O", 0.9556, 0.9725, 0.3174], ["O", 0.1975, 0.5424, 0.6793], ["O", 0.5132, 0.221, 0.2197], ["O", 0.6506, 0.9566, 0.6579], ["Zr", 0.0868, 0.6917, 0.7364], ["Zr", 0.408, 0.2966, 0.0835], ["Zn", 0.3127, 0.0211, 0.4508], ["Zr", 0.7458, 0.5852, 0.7601], ["O", 0.2418, 0.0596, 0.9013], ["O", 0.6072, 0.4581, 0.3411], ["O", 0.0546, 0.682, 0.5349], ["O", 0.497, 0.9215, 0.1079], ["O", 0.4868, 0.7139, 0.6476], ["O", 0.9284, 0.5933, 0.7052], ["Zr", 0.7463, 0.3905, 0.4675], ["Zr", 0.3865, 0.1428, 0.8085], ["O", 0.3482, 0.4764, 0.0146], ["O", 0.3002, 0.9586, 0.272], ["Zr", 0.6301, 0.6293, 0.2791], ["O", 0.8589, 0.8283, 0.4647], ["Zr", 0.1337, 0.191, 0.9863], ["Zr", 0.7709, 0.7223, 0.0265], ["O", 0.2742, 0.6179, 0.4667], ["O", 0.0668, 0.3397, 0.6058], ["O", 0.7254, 0.54, 0.5752], ["O", 0.4465, 0.6865, 0.2609]]}, "structure_after_r2scan": {"lattice_angstrom": [[11.39, -0.065, -0.191], [-0.065, 10.931, 0.103], [-0.191, 0.103, 10.816]], "sites_fractional": [["Zn", 0.6015, 0.8063, 0.5821], ["Zr", 0.8688, 0.1897, 0.1888], ["O", 0.4154, 0.8864, 0.4911], ["O", 0.1945, 0.685, 0.1365], ["O", 0.4365, 0.9516, 0.8137], ["O", 0.7333, 0.784, 0.1955], ["O", 0.5564, 0.3751, 0.0039], ["Zr", 0.3401, 0.6088, 0.1405], ["O", 0.837, 0.3194, 0.319], ["Zr", 0.0585, 0.7626, 0.0394], ["Zn", 0.3782, 0.862, 0.67], ["O", 0.6352, 0.689, 0.8734], ["Zr", 0.8683, 0.6605, 0.5212], ["Zr", 0.522, 0.8522, 0.9399], ["Zn", 0.1897, 0.784, 0.4812], ["Zr", 0.9174, 0.4954, 0.2572], ["O", 0.1, 0.5798, 0.9018], ["O", 0.7631, 0.7538, 0.6613], ["O", 0.9725, 0.8869, 0.687], ["O", 0.8973, 0.7967, 0.9211], ["O", 0.3647, 0.1883, 0.4591], ["Zr", 0.9663, 0.9851, 0.496], ["Zr", 0.1364, 0.9818, 0.7616], ["O", 0.6963, 0.897, 0.9422], ["Zr", 0.1884, 0.3367, 0.2566], ["O", 0.7882, 0.0316, 0.4886], ["O", 0.305, 0.2756, 0.9257], ["Zr", 0.9535, 0.2368, 0.726], ["O", 0.9342, 0.6384, 0.1234], ["O", 0.8128, 0.2734, 0.6021], ["O", 0.4899, 0.1495, 0.9847], ["O", 0.9058, 0.3769, 0.1131], ["O", 0.6169, 0.2504, 0.4802], ["O", 0.0282, 0.1049, 0.8528], ["Zr", 0.6683, 0.2844, 0.8911], ["O", 0.2532, 0.1884, 0.1492], ["Zr", 0.4672, 0.3286, 0.4006], ["Zr", 0.1104, 0.4996, 0.5036], ["O", 0.1353, 0.9443, 0.4326], ["O", 0.6254, 0.7803, 0.4055], ["O", 0.0539, 0.1072, 0.6141], ["O", 0.0762, 0.3348, 0.8466], ["Zr", 0.2057, 0.2289, 0.5583], ["Zr", 0.3758, 0.5726, 0.6046], ["O", 0.07, 0.9082, 0.1362], ["O", 0.243, 0.3869, 0.4515], ["O", 0.8489, 0.3296, 0.854], ["Zr", 0.9686, 0.448, 0.9564], ["O", 0.4705, 0.4521, 0.5312], ["O", 0.7263, 0.2041, 0.0535], ["O", 0.9322, 0.487, 0.4644], ["O", 0.2785, 0.0629, 0.6559], ["O", 0.7936, 0.5949, 0.3435], ["Zr", 0.8039, 0.9067, 0.7815], ["O", 0.6329, 0.4526, 0.8047], ["Zr", 0.2402, 0.4418, 0.8482], ["Zr", 0.4519, 0.8777, 0.308], ["O", 0.3566, 0.4131, 0.2378], ["O", 0.209, 0.8211, 0.6658], ["O", 0.8253, 0.5585, 0.9312], ["Zr", 0.5221, 0.5428, 0.9257], ["O", 0.6314, 0.594, 0.0968], ["O", 0.4273, 0.6996, 0.9945], ["Zr", 0.7453, 0.9135, 0.335], ["O", 0.5729, 0.1929, 0.7561], ["O", 0.0267, 0.1554, 0.1198], ["O", 0.0872, 0.4836, 0.3006], ["O", 0.5804, 0.0029, 0.3199], ["O", 0.1363, 0.1964, 0.3632], ["Zr", 0.5926, 0.0893, 0.14], ["Zr", 0.6863, 0.1255, 0.6128], ["Zr", 0.1322, 0.0365, 0.2511], ["O", 0.1254, 0.8247, 0.8776], ["O", 0.1335, 0.3793, 0.065], ["O", 0.2954, 0.296, 0.708], ["O", 0.3947, 0.5155, 0.7898], ["O", 0.817, 0.0909, 0.7514], ["O", 0.7606, 0.0378, 0.1961], ["O", 0.953, 0.0554, 0.3217], ["O", 0.1936, 0.5479, 0.6847], ["O", 0.5106, 0.2252, 0.2251], ["O", 0.6474, 0.9523, 0.6747], ["Zr", 0.081, 0.6955, 0.7399], ["Zr", 0.4092, 0.2984, 0.0837], ["Zn", 0.3144, 0.0222, 0.4633], ["Zr", 0.7502, 0.585, 0.7589], ["O", 0.2429, 0.0612, 0.8971], ["O", 0.6056, 0.454, 0.3392], ["O", 0.0489, 0.6819, 0.5373], ["O", 0.5044, 0.9217, 0.1081], ["O", 0.4758, 0.7128, 0.656], ["O", 0.9268, 0.5971, 0.7094], ["Zr", 0.7462, 0.3888, 0.4632], ["Zr", 0.3855, 0.1451, 0.8085], ["O", 0.3557, 0.479, 0.0104], ["O", 0.3023, 0.9652, 0.2751], ["Zr", 0.6276, 0.6293, 0.2772], ["O", 0.884, 0.8253, 0.4295], ["Zr", 0.1396, 0.1954, 0.9801], ["Zr", 0.7702, 0.7163, 0.0285], ["O", 0.2631, 0.6312, 0.465], ["O", 0.0673, 0.3404, 0.603], ["O", 0.7325, 0.5337, 0.5763], ["O", 0.4512, 0.693, 0.2609]]}, "run_times": ["r²SCAN and HSE06 on the channel's crystal in our DFT code (4 atoms): 11 s on 16 vCPUs (Intel Xeon).", "melt, quench and vibrations of the glass with PET-MAD, 6 runs (104 atoms): 1,054 to 2,416 s each on 4 vCPUs (AMD EPYC, Intel Xeon).", "r²SCAN relaxation of the glass in our DFT code, 6 runs (104 atoms): 164 to 324 s each on 16 vCPUs (AMD EPYC, Intel Xeon).", "levels of the glass in our DFT code, once with HSE06 and twice with dielectric-dependent PBE0, 6 runs (104 atoms): 260 to 695 s each on 16 vCPUs (AMD EPYC, Intel Xeon).", "melt and quench of the insulator on the channel with PET-MAD, 10 runs (284 atoms): 1,395 to 2,410 s each on 16 vCPUs (AMD EPYC).", "r²SCAN relaxation of the stack in our DFT code, 10 runs (374 atoms): 320 to 895 s each on 16 vCPUs (AMD EPYC, Intel Xeon)."]}